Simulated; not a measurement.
{"material": "amorphous Ge₂₅Te₃₈Se₃₇", "family": "selector and phase-change alloys", "design": {"base": "Te", "second": "Ge", "second_percent": 25, "third": "Se", "third_percent": 37, "fourth": null, "fourth_percent": 0}, "nominal_atomic_percent": {"Ge": 25.0, "Se": 37.0, "Te": 38.0}, "method": "One cell of this glass, which learned potentials quenched from the melt and DFT then relaxed. One cell's values scatter about the glass's. The melts were cooled under a load, which was chosen to bring six trial glasses near their measured densities. So fast a quench leaves more disorder than a real glass has, and the composition may really crystallise or unmix. VASP then calculated the cells in r²SCAN+rVV10 at one k-point, without spin. A cell counts as relaxed if no force is over 0.15 eV/Å. A learned potential proposes how the ions follow a strain or a field, and directions in which it slides are pinned. That can leave one cell's modulus a fifth too high. The moduli are Voigt's averages, an upper bound. Neighbours are counted within 0.4 Å of the sum of their covalent radii but not across four-membered rings, and their means are over the atoms. The mean bond length averages each kind of bond's median. The formation energy is from the elements' crystals and molecules, whose runs had their own cutoff and k-meshes, with no correction. The electrons' responses are plain r²SCAN's. The spectrum is of independent electrons on a finer mesh, with the empty bands raised by HSE06's shift. Tauc's line is fitted where α is 100,000 to 400,000 per cm. The index is at 1550 nm, from that spectrum alone. The index leaves out the defects' absorption, below the Tauc gap or under 0.25 eV in r²SCAN. A nearly gapless cell's index can be a fifth from the others'.", "check_against_measurements": {"summary": "Against measurements on chalcogenide films and glasses, this method's mean error, and its root-mean-square error in a change, were: density 3% low and 4% (32 cases, and 1 with no value); Young's modulus 14% low and 20% (32 cases); index 7% high and 11% (18 cases); dielectric constant κ 4% high and 24% (8 cases, and 2 with no value); Tauc gap 22% low and 29% (27 cases). Over amorphous materials of all sorts, they were 1% high and 2% for 50 bond lengths, and 1% high and 13% for 53 coordination numbers. Between like materials the Tauc gap did no better than predicting no change. There were too few cases to judge dielectric constant κ. No formation energy or thermal conductivity was compared.", "properties": {"density": {"bar": "met", "least_change_taken_as_resolved": "10%"}, "Young's modulus": {"bar": "missed, with an error in a change of 20%, against a bar of 13% and 44% for predicting no change", "least_change_taken_as_resolved": "22%"}, "refractive index": {"bar": "missed, with an error in a change of 11%, against a bar of 3.5% and 22% for predicting no change", "least_change_taken_as_resolved": "13%"}, "mean bond length": {"bar": "missed, with an error in a change of 2.7% among films, against a bar of 2% and 22% for predicting no change", "least_change_taken_as_resolved": "4%"}, "mean coordination number": {"bar": "missed, with an error in a change of 13% (15% among films), against a bar of 10% and 69% for predicting no change", "least_change_taken_as_resolved": "17%"}}, "failed": {"Tauc gap, between like materials": "an error in a change of 29%, against a bar of 9% and 24% for predicting no change"}}, "atoms_in_the_cell": {"Ge": 25, "Se": 37, "Te": 38}, "density_g_per_cm3": 4.799, "youngs_modulus_gpa": 16.049, "mean_coordination": 2.56, "mean_bond_length_angstrom": 2.525, "formation_energy_ev_per_atom": -0.07, "static_dielectric_constant": 17.036, "refractive_index": 3.22, "tauc_gap_ev": 0.979, "bulk_modulus_gpa": 13.594, "shear_modulus_gpa": 6.157, "electronic_dielectric_constant": 10.181, "hse06_gap_between_levels_at_gamma_ev": 1.041, "failures": [], "structure_from_the_learned_potential": {"cubic_cell_side_angstrom": 14.814, "positions_angstrom": {"Ge": [[6.968, 1.435, 8.556], [0.368, 2.301, 12.579], [12.98, 1.828, 4.956], [0.441, 14.173, 10.647], [3.783, 11.043, 3.3], [0.986, 8.497, 8.936], [9.191, 13.411, 7.03], [6.158, 1.766, 12.328], [14.68, 4.895, 3.007], [6.073, 4.56, 6.891], [12.719, 14.262, 8.08], [7.492, 11.412, 1.666], [13.764, 10.592, 10.867], [3.373, 0.403, 12.41], [12.484, 6.713, 14.061], [3.256, 4.774, 4.258], [2.962, 8.869, 12.067], [9.827, 12.507, 14.604], [7.177, 0.082, 4.725], [9.086, 6.388, 7.445], [1.612, 1.761, 3.123], [3.576, 9.61, 6.618], [11.673, 13.336, 11.548], [8.298, 6.337, 14.754], [5.106, 1.745, 2.923]], "Se": [[11.459, 0.25, 9.911], [9.951, 14.233, 12.968], [1.59, 6.399, 3.66], [2.664, 13.413, 11.04], [13.561, 4.164, 4.992], [4.844, 8.345, 8.136], [14.672, 13.012, 8.655], [4.513, 9.109, 4.458], [4.082, 2.413, 11.363], [13.206, 1.673, 7.328], [0.708, 3.262, 1.526], [3.283, 0.486, 2.031], [2.114, 10.136, 10.257], [5.066, 2.809, 8.155], [8.094, 4.942, 12.833], [1.116, 4.523, 12.563], [6.069, 14.064, 8.765], [5.449, 12.49, 2.295], [6.167, 7.4, 0.356], [4.233, 5.884, 6.121], [7.837, 11.281, 14.12], [2.199, 10.193, 1.721], [1.352, 7.678, 13.36], [11.244, 11.159, 10.815], [1.251, 9.152, 6.656], [13.894, 13.446, 12.488], [1.643, 0.843, 13.961], [3.907, 11.932, 7.003], [5.091, 1.063, 5.214], [8.982, 4.97, 1.75], [7.698, 9.261, 2.639], [9.329, 12.901, 2.121], [2.296, 2.788, 5.147], [5.464, 14.489, 13.279], [13.49, 8.66, 9.304], [7.124, 5.767, 8.647], [0.505, 1.67, 10.256]], "Te": [[11.13, 4.064, 0.493], [7.422, 0.804, 2.207], [13.324, 13.332, 1.697], [2.286, 11.792, 14.574], [12.05, 1.012, 1.189], [12.172, 11.434, 14.694], [10.77, 4.43, 7.791], [8.262, 12.916, 9.444], [12.796, 8.634, 5.554], [2.494, 12.545, 4.988], [4.497, 5.924, 13.903], [7.219, 2.999, 14.352], [10.142, 9.445, 5.328], [7.578, 12.389, 5.27], [13.495, 5.027, 11.396], [11.576, 12.589, 6.49], [10.155, 8.199, 14.29], [14.035, 9.137, 13.598], [10.716, 1.336, 3.851], [1.902, 6.064, 9.295], [4.865, 4.262, 2.309], [6.521, 10.354, 8.633], [14.31, 5.01, 8.708], [9.096, 7.658, 10.924], [12.657, 6.359, 2.013], [10.68, 4.852, 10.483], [14.724, 0.058, 4.093], [8.871, 1.244, 6.568], [10.278, 9.12, 2.377], [4.424, 10.644, 13.3], [10.032, 8.564, 8.454], [4.607, 6.954, 11.374], [8.793, 6.602, 4.908], [13.616, 8.948, 2.97], [8.194, 2.032, 10.732], [12.678, 2.176, 13.276], [7.184, 9.84, 11.218], [7.728, 3.937, 5.008]]}}, "structure_relaxed_by_dft": {"cubic_cell_side_angstrom": 14.914, "positions_angstrom": {"Ge": [[6.961, 1.546, 8.516], [0.448, 2.655, 12.627], [13.255, 1.708, 5.088], [0.399, 14.552, 10.789], [3.934, 10.908, 2.972], [1.014, 8.628, 8.639], [9.329, 13.662, 7.061], [6.088, 1.881, 12.278], [14.777, 4.747, 3.294], [6.161, 4.704, 6.878], [12.729, 14.366, 8.233], [7.686, 11.255, 1.703], [14.039, 10.888, 10.616], [3.314, 0.531, 12.502], [12.37, 6.074, 14.864], [3.301, 4.703, 4.369], [2.963, 9.027, 11.919], [10.046, 12.324, 14.741], [7.272, 0.074, 4.694], [9.228, 6.397, 7.825], [1.65, 1.6, 3.287], [3.826, 9.707, 6.393], [11.802, 13.454, 11.725], [8.194, 6.455, 0.126], [5.107, 1.66, 2.93]], "Se": [[11.463, 0.229, 10.069], [10.064, 14.167, 13.209], [1.616, 6.284, 3.699], [2.532, 13.597, 11.241], [13.981, 3.964, 5.39], [5.174, 8.556, 7.924], [14.84, 13.406, 8.753], [4.705, 9.068, 4.23], [4.014, 2.411, 11.234], [12.824, 1.678, 7.424], [0.532, 3.071, 1.768], [3.273, 0.417, 2.009], [2.252, 10.194, 9.953], [5.095, 2.899, 8.017], [7.732, 5.173, 13.064], [1.059, 4.882, 12.833], [6.095, 14.255, 8.677], [5.618, 12.395, 2.119], [6.148, 7.683, 0.547], [4.254, 5.957, 6.148], [8.14, 10.944, 14.286], [2.362, 10.057, 1.393], [1.238, 8.327, 13.456], [11.49, 11.281, 10.905], [1.638, 8.787, 6.323], [13.991, 13.794, 12.652], [1.631, 1.166, 14.062], [3.862, 12.08, 6.588], [5.115, 0.879, 5.185], [8.906, 4.904, 1.772], [7.933, 9.226, 2.937], [9.477, 12.811, 2.108], [2.441, 2.677, 5.254], [5.409, 14.758, 13.392], [13.636, 9.262, 8.682], [7.067, 5.887, 8.726], [0.606, 1.945, 10.325]], "Te": [[10.855, 3.884, 0.269], [7.442, 0.788, 2.179], [13.382, 12.765, 1.975], [2.23, 11.902, 14.563], [12.531, 0.426, 1.358], [12.468, 11.34, 14.669], [10.65, 4.285, 8.463], [8.297, 13.226, 9.447], [13.466, 9.21, 5.552], [2.375, 12.26, 4.538], [4.303, 6.371, 14.236], [6.955, 3.099, 14.389], [10.657, 9.389, 5.572], [7.789, 12.521, 5.304], [13.292, 5.393, 11.928], [11.659, 12.608, 6.679], [10.379, 7.965, 14.595], [13.878, 8.608, 12.356], [11.153, 1.241, 3.573], [1.525, 6.15, 9.307], [4.836, 4.191, 2.361], [6.647, 10.676, 8.457], [13.883, 5.305, 9.092], [8.403, 7.892, 11.149], [12.627, 6.234, 2.722], [10.411, 4.902, 11.13], [0.128, 14.802, 4.528], [8.901, 1.396, 6.514], [10.486, 9.004, 2.554], [4.361, 10.91, 13.11], [10.106, 8.496, 9.067], [4.551, 6.967, 11.588], [9.364, 6.663, 5.26], [13.842, 8.739, 2.789], [8.161, 2.175, 10.727], [12.768, 2.642, 12.905], [6.922, 10.268, 11.157], [7.831, 4.084, 5.028]]}}, "run_times": ["melt and quench on a learned NEP in LAMMPS, and an anneal on PET-MAD-S 1.6, 6 runs (100 atoms): 906 to 1,123 s each on 4 vCPUs (AMD EPYC).", "r²SCAN+rVV10 relaxation in VASP, 6 runs (100 atoms): 674 to 3,241 s each on 16 vCPUs (AMD EPYC, Intel Xeon).", "r²SCAN response to a field in VASP, 2 runs (100 atoms): 2,198 to 3,777 s each on 16 vCPUs (AMD EPYC, Intel Xeon).", "r²SCAN+rVV10 force constants in VASP, 2 runs (100 atoms): 802 to 877 s each on 16 vCPUs (AMD EPYC, Intel Xeon).", "r²SCAN+rVV10 elastic constants in VASP, 6 runs (100 atoms): 788 to 1,687 s each on 16 vCPUs (AMD EPYC, Intel Xeon).", "HSE06 levels in VASP, 4 runs (100 atoms): 249 to 270 s each on 16 vCPUs (AMD EPYC, Intel Xeon).", "r²SCAN optical spectrum in VASP, 4 runs (100 atoms): 708 to 762 s each on 16 vCPUs (AMD EPYC, Intel Xeon).", "r²SCAN response to a field in VASP, with no result, 2 runs: 8,082 to 12,238 s each on 16 vCPUs (AMD EPYC)."]}